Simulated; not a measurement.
{"formula": "NaSrCdF6", "space_group": "P312", "property": "magnetic ground state among collinear orders", "method": {"name": "r²SCAN", "program": "dft", "known_error": "On oxides and halides that come out as metals without a U in our tests, it told rightly whether a magnet has a net moment or is an antiferromagnet in 25 of 44, and gave moments to 32 of 38 that have no magnetic order. Its competing phases and elements may have used any of our builds. Put on one zero, their energies agreed within 0.13 meV per atom in nine of ten, but about one magnetic run in fifty ended in another state."}, "notes": ["The moments are spins alone, and a site's is that within a sphere whose radius is about 0.4 of its atom's shortest bond.", "Without a U, r²SCAN can turn an insulating oxide or halide with moments into a metal.", "r²SCAN can give a metal moments that are too large, or that the real one lacks, and can choose the wrong order."], "caution": "Some of these results are doubtful; see the notes after them.", "structure": {"cell": {"a": 5.69, "c": 5.175}, "sites": [["Na", "1a", 0, 0, 0], ["Sr", "1d", "1/3", "2/3", 0.5], ["Cd", "1e", "2/3", "1/3", 0], ["F", "6l", 0.3507, 0.0234, 0.7722]], "relaxed_in": "r²SCAN", "starting_structure": "a calculated one from the Alexandria database"}, "values": {"magnetic_order": "ferromagnetic", "kind_of_order_is_decided_in_this_method": true, "net_moment_μB_per_formula_unit": 1.0, "magnetisation_T": 0.08, "site_moments_μB": {"Cd": 0.2, "F": 0.14}, "spin_polarisation_at_fermi_level_percent": -100, "whole_band_gap_of_the_insulating_spin_eV": 6.55, "list_of_orders": [{"order": "parallel spins", "energy_meV_per_magnetic_atom": 0}, {"order": "spins opposed in none of the Cd–Cd pairs at 5.18 Å and 1/3 at 5.69 Å", "energy_meV_per_magnetic_atom": 8.8}, {"order": "spins opposed in all of the Cd–Cd pairs at 5.18 Å and 2/3 at 5.69 Å", "energy_meV_per_magnetic_atom": 13.0}, {"order": "spins opposed in none of the Cd–Cd pairs at 5.18 Å and 2/3 at 5.69 Å", "energy_meV_per_magnetic_atom": 18.3}]}, "ground_state": {"method": "r²SCAN", "program": "dft", "energy_above_hull_meV_per_atom": 99}, "notes_on_the_results": {"notes": ["By their coarse meshes of k-points, the list's energies can be several meV off.", "The polarisation is averaged over about 0.1 eV, and is negative since it favours the minority spin.", "This is the lowest state found from eight collinear starts. The list's distances and energies, per Cd, are from rougher runs with fewer k-points, on the structure relaxed from parallel spins. With the full k-points, and relaxed only where that promised a gain, the best other state of short period (spins opposed in all of the pairs at 5.18 Å and 2/3 at 5.69 Å) lies 13.0 meV per Cd higher. An order that turns over less often, as with two layers up and two down, or unevenly, as with one spin in four, lies closer to parallel spins, at +8.8 meV per Cd with the full k-points, but isn't counted as the best other state. The list leaves out further states, from +25 up.", "The Cd ions lie on a symmetry axis and, by a rough count from the net moment, may have their d level partly filled. Uniform strains that split it led to no clearly lower state, but no run started from a Jahn–Teller distortion that alternates from ion to ion. So r²SCAN could have missed a gap that needs such a distortion, or an order of the orbitals or charges.", "It is a half-metal, with its gap in the majority spin."]}}